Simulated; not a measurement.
{"formula": "TaWSe4", "space_group": "P-6m2", "property": "optical response and colour of a metal", "method": {"name": "r²SCAN+rVV10", "program": "dft", "known_error": "In our tests on 21 metals, its reflectance near 633 nm missed the measured one by 4 percentage points in the median, but by 19 to 28 in copper, TiN and AuAl₂, and in an earlier test by 38 in VN."}, "notes": ["The spectrum is that of independent particles, without local fields or spin–orbit coupling. The free electrons' damping isn't calculated, but taken as 0.1 eV. The transitions between bands are smeared by 0.1 eV, and their lifetimes, which would smooth peaks and dips, are left out.", "A reflectance is a flat surface's at normal incidence, and the colour is that of its mirror reflection in daylight. They and ε are means over polarisations. The film is free-standing and has that mean ε, and the sunlight is AM1.5G. The sphere is far smaller than the wavelength, and a value for a range is a mean over photon energy.", "These are the figures of the magnetic order that is given, and can change much with that order. The plasma energy and colour can be far off if the moments are false. Local fields would change ε most for light polarised perpendicular to its layers.", "The lowest plasmon is taken as the first energy at which ε₁ rises through zero with an ε₂ under 2, or under 5 if that zero is sharp. The strongest peak of energy loss can lie far higher. Over 8 eV ε₁ often grazes zero, so the plasmon can be many eV wide, and another zero could have counted. Its energy hasn't been tested against measurement.", "The remaining notes are on the crystal's structure and ground state.", "The magnetic orders were compared without spin–orbit coupling, which is strong on Ta, and can change which is lowest.", "r²SCAN+rVV10 can give a metal moments that are too large, or that the real one lacks, and can choose the wrong order."], "caution": "The crystal's structure or ground state is in some doubt; see the notes after the results.", "structure": {"cell": {"a": 3.377, "c": 13.055}, "sites": [["Ta", "1a", 0, 0, 0], ["W", "1d", "1/3", "2/3", 0.5], ["Se", "2g", 0, 0, 0.3745], ["Se", "2h", "1/3", "2/3", 0.1295]], "relaxed_in": "r²SCAN+rVV10", "starting_structure": "a guess, made by putting other elements into a structure that a learned potential had relaxed, and scaling its cell"}, "values": {"unscreened_plasma_energy_of_free_electrons_eV": 1.73, "least_unscreened_plasma_energy_over_polarisations_eV": 0.64, "polarisation_of_plasmon_and_onset": "across c", "lowest_plasmon_eV": 21.44, "interband_onset_eV": 1.08, "reflectance_percent": {"450 nm": 43, "550 nm": 33, "633 nm": 32, "650 nm": 32}, "permittivity_at_633_nm": {"ε1": 12, "ε2": 4.0}, "interband_ε2": {"0.5 eV": 3.1, "0.75 eV": 0.48, "1 eV": 0.72, "1.25 eV": 2.6, "1.5 eV": 4.4, "2 eV": 3.9, "3 eV": 13, "5 eV": 12}, "colour_CIELAB": {"L*": 65, "a*": 2, "b*": -10, "C*": 10}, "sunlight_absorbed_by_an_opaque_piece_percent": 67, "daylight_through_a_10_nm_film_percent": 51, "width_of_hyperbolic_range_eV": 0.17, "absorption_of_a_small_sphere_in_water_um2_per_um3": {"400 to 700 nm": 4.7, "700 to 1350 nm": 1.9}, "mean_interband_ε2_from_800_to_2500_nm": 1.9}, "ground_state": {"method": "r²SCAN+rVV10", "program": "dft", "energy_above_hull_meV_per_atom": 15, "magnetic_order": "ferromagnetic", "kind_of_order_is_decided_in_this_method": false}, "notes_on_the_results": {"notes": ["The free electrons' plasma energy is 1.73 eV (2.1 across c and 0.6 along c). The plasmon is given for light polarised across c, where the crystal conducts best. That polarisation's ε₁ first rises through zero at 0.55 eV, but with an ε₂ of 3.1 that is too damped to count as a plasmon. With such a loss a zero counts only if its width is under a fifth of its energy, and this one's width is 0.14 eV, which depends on the assumed damping. The lowest zero that is sharp, or has little loss, is the plasmon at 21.44 eV.", "Up to 8 eV, the mean ε₂ of the transitions between bands has local peaks of 3.2 at 0.5 eV, 13 at 2.9 eV, 15 at 4.7 eV and 13 at 6.0 eV. For light polarised across c, the ε₂ of the transitions between bands first reaches 1 at 1.08 eV. A clear window, in which it stays under 1 just above the plasmon, is looked for only where the plasmon lies under 5 eV.", "At 633 nm, depending on the polarisation, it reflects 35% across c and 26% along c, a contrast of 9 points.", "Between 0.5 and 5 eV, a small sphere of it in water absorbs with its most prominent peak at 0.50 eV, where its cross-section for each volume is 9.3 μm² per μm³ and ε is −2.8 + 4.0i for the polarisation that absorbs most. By 5 eV that cross-section has risen further, to 34. The sphere's plasmon needs ε₁ near −3.5 and a small ε₂.", "From 0.3 eV, the lowest energy that is looked at, to 0.47 eV the crystal is hyperbolic: ε₁ is negative for one polarisation and positive for another, and in both larger in size than ε₂. The loss matters least at 0.31 eV, where ε is −27 + 13i across c and 12 + 2.3i along c. Its upper end is set by the negative ε₁, and just beyond it ε is −4.0 + 4.4i across c.", "The remaining notes are on the crystal's structure and ground state.", "Another structure of this formula, one from our own calculations in space group Pm, lies 15 meV per atom below the crystal.", "The magnetic order is undecided, since the lowest states are too close to rank with confidence."]}, "run_times": {"this_property": ["r²SCAN+rVV10 single point with independent-particle optics (6 atoms, 900 k-points, 94 bands, k·p interpolation between the k-points, spin-polarised): 8.4 min on 4 vCPUs (Intel Xeon)."]}}